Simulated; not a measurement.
{"film": "amorphous In–Ga–Zn oxide (In:Ga:Zn = 5:1:3)", "defect": "one added H", "method": "Plane-wave PAW DFT in VASP 6.6.1, with the potentials In_d, Ga_d_GW, Zn, O and H, at 450 eV, in a periodic amorphous cell of about 72 metal atoms, made self-consistent at the one k-point (¼, ¼, ¼). Each run begins with a rough one in PBEsol, which in a charged cell gives a BRMIX warning, as it starts from neutral atoms. Every run is a single point at a structure that r²SCAN relaxed in our DFT code, in a cell that a learned potential had quenched. A defect's structure is a minimum from a search about one site. It needn't be the lowest there, nor its charge the stable one. The cell has one defect for about 100 O, and a uniform background cancels any charge. Its O are matched to the perfect film's by the least movement, which also names any vacant site, and a distance from the defect is from the nearest of that site and its H. r²SCAN and LAK are meta-GGAs, and HSE06 is a screened hybrid. A quadrupole coupling, as NMR sees it, is C_Q = eQV_zz/h, where V_zz is the largest principal value in size of the electric field gradient at the nucleus, with the atoms at rest and no spin. η is that tensor's asymmetry, from 0 to 1, and near 1 the sign of C_Q means little. Q is 2.85783 for ²H, −25.58 for ¹⁷O, 772 for ¹¹⁵In, 107 for ⁷¹Ga and 122 for ⁶⁷Zn, in mb (Pyykkö, Mol. Phys. 116, 1328, 2018), the last good to 8%. The cores are frozen, so their polarisation is left out. The atoms described are any H, any hydroxyl's O, the nearest metal to any H on metal and, where electrons are trapped, the nearby metal or pair of metals whose spheres gain most s electrons in r²SCAN. Beside an H, those must also match the metals that hold the electrons in our DFT code. If that leaves no O or no metal, the most changed one is added, which is that within 4 Å whose 1s level the defect moves most, up or down. In, Ga and Zn count as bonded to O within 2.65, 2.35 and 2.5 Å, and to H within 2.45, 2.2 and 2.25, and H to O within 1.3.", "film's_making": "The film is modelled by 6 cubic, periodic and stoichiometric cells of 168 atoms, with no surface and no hydrogen of their own. A learned potential cooled each from a melt, at 10 K/ps from 1,900 to 700 K, at no pressure. 2 more of this film's cells were dropped for beginning to crystallise. r²SCAN relaxed the cells to zero pressure, though a cube keeps a shear stress of about 1 GPa, and aged them: it put a vacancy (neutral, and +2) or a proton at each O, or a hydride beside each metal atom, relaxed, undid that and relaxed again, and kept any form that was over 0.04 eV lower with no O–O or metal–metal bond. A wider search can still find lower ones. A sputtered or ALD film isn't made so, and its structure may differ.", "known_errors": "Against PySCF's r²SCAN with all electrons in 11 small molecules, the gradients at In, Ga and Zn were on average 10 to 12% too small with the usual potentials, and 2 to 4% with semicore ones, which free the next s and p shells. With either they were about 4% too small at O, and 3% too large at H. In four cells of amorphous InGaZnO₄, semicore potentials raised In's by 10%, Ga's by 9% and Zn's by 4%. No value here is corrected for that. In five defects' cells with the usual potentials, a cutoff of 600 eV or four k-points moved an element's in r²SCAN by under 1% on average. No larger cell was tried, and no second code has repeated a film.", "lab_check": "Against seven measured couplings of Zn, Ga and O in crystalline oxides and hydroxides, r²SCAN's median miss was 20%, which misses our bar of 15%, LAK's 20% and HSE06's 18%. r²SCAN's were 20 to 26% too small at three Ga, 43% at the one Zn, and up to 17% too large at three O. With semicore potentials, which we tried afterwards, its median miss was 18%. We found none at In or H, or in a film.", "series": "Quadrupole couplings: added H atoms in amorphous In–Ga–Zn oxide (In:Ga:Zn = 5:1:3)", "cell": {"name": "cell 1, site 108", "atoms_with_no_defect": "In40 Ga8 Zn24 O96", "side_Å": 12.89, "film's_density_g/cm³": 6.31}, "charge": "−1", "hydrogen_is": "H on metal", "atoms_within_4_Å_of_the_defect_or_described_below,_by_their_numbers_in_this_cell,_xyz_in_Å": "H 168: 0.00 0.00 0.00; Zn 62: -0.43 0.42 -1.61; In 10: 0.27 1.58 1.14; O 77: -0.19 2.34 -0.87; O 113: -0.42 0.21 2.59; O 108: -0.19 -1.74 -2.04; O 142: 1.46 -2.02 1.02; O 89: 1.45 0.67 -2.51; In 26: 0.11 -3.03 -0.27; Zn 60: -1.36 -1.44 2.39; O 104: -2.79 1.03 -1.00; O 80: -1.71 -2.58 0.85; O 114: 2.36 0.83 2.10; In 16: 1.62 -0.96 2.91; O 120: -1.57 2.76 1.52; Zn 58: 2.91 -2.17 -0.23; O 99: 1.66 3.25 0.83; In 39: -2.13 3.05 -0.55; O 144: -1.25 0.75 -3.47; In 29: 1.67 -1.35 -3.26", "about_this_form": ["This form came from a search for H on metal, which usually isn't the lowest at this charge: in r²SCAN a hydroxyl beside a metal–metal bond is often lower."], "nuclei": [{"nucleus": "²H of atom 168", "is": "an H on metal", "neighbours_(and_how_many_O_each_metal_has)": "Zn at 1.72 Å (4 O), In at 1.97 Å (5 O); nearest O at 2.50 and 2.63 Å", "C_Q_MHz": {"r²SCAN": 0.038, "LAK": 0.04, "HSE06": 0.04}, "η": {"r²SCAN": 0.8, "LAK": 0.81, "HSE06": 0.78}}, {"nucleus": "¹⁷O of atom 77", "is": "the most changed O within 4 Å", "neighbours_(and_how_many_O_each_metal_has)": "Zn at 2.07 Å (4 O), In at 2.09 Å (6 O), In at 2.11 Å (6 O), In at 2.20 Å (5 O)", "from_the_defect_Å": 2.5, "in_the_perfect_film": "Zn at 2.01 Å (5 O), In at 2.16 Å (6 O), In at 2.21 Å (6 O), In at 2.25 Å (6 O)", "moved_from_there_Å": 0.41, "in_the_perfect_film_in_r²SCAN": {"C_Q_MHz": 1.84, "η": 0.9}, "C_Q_MHz": {"r²SCAN": 1.59, "LAK": 1.5, "HSE06": 1.64}, "η": {"r²SCAN": 0.85, "LAK": 0.85, "HSE06": 0.86}}, {"nucleus": "⁶⁷Zn of atom 62", "is": "the nearest metal to an H on metal", "neighbours": "O at 2.06, 2.07, 2.10 and 2.22 Å; H at 1.72 Å; nearest metal Zn at 3.02 Å", "from_the_defect_Å": 1.72, "in_the_perfect_film": "O at 2.01, 2.06, 2.10, 2.14 and 2.21 Å; nearest metal Zn at 2.96 Å", "moved_from_there_Å": 0.2, "in_the_perfect_film_in_r²SCAN": {"C_Q_MHz": 13.7, "η": 0.76}, "C_Q_MHz": {"r²SCAN": 15.3, "LAK": 16.0, "HSE06": -16.3}, "η": {"r²SCAN": 0.97, "LAK": 0.98, "HSE06": 0.99}}], "other_atoms_within_4_Å": {"columns": "the atom (and its neighbours), its distance from the defect in Å, C_Q in MHz in the perfect film in r²SCAN, the same here in r²SCAN, LAK and HSE06, and η here in r²SCAN", "rows": ["In 10 (5 O and 1 H, was 6 O) 1.97 -222 -225 -221 -235 0.28", "O 113 (In2Zn2) 2.63 -3.30 -3.00 -2.85 -3.10 0.58", "O 108 (In2GaZn) 2.69 -1.82 2.37 2.28 2.55 0.94", "O 142 (In2Zn2) 2.70 3.55 3.60 3.42 3.74 0.36", "O 89 (In3Zn) 2.98 -3.69 -3.68 -3.49 -3.82 0.40", "In 26 (6 O) 3.05 65 69 68 73 0.51", "Zn 60 (4 O) 3.11 16.1 -17.0 -17.2 -17.7 0.91", "O 104 (InZn2, was InZn3) 3.13 -2.42 2.77 2.59 2.90 0.50", "O 80 (In2GaZn) 3.22 1.77 2.03 1.84 2.11 0.66", "O 114 (In3Zn) 3.27 2.87 3.42 3.09 3.67 0.32", "In 16 (6 O) 3.46 -109 -139 -137 -145 0.33", "O 120 (In3Zn) 3.52 1.26 0.67 0.68 0.63 0.55", "Zn 58 (4 O) 3.64 23.7 27.7 28.2 28.0 0.60", "O 99 (In3Zn) 3.74 -1.33 1.00 0.90 1.15 0.14", "In 39 (6 O) 3.76 188 217 217 227 0.84", "O 144 (In2Zn2) 3.77 1.15 1.98 1.76 2.15 0.29", "In 29 (6 O) 3.90 157 -102 -102 -109 0.77"]}, "run_times": ["r²SCAN ground state, with core levels and field gradients, in VASP, 2 runs (168 to 169 atoms): 590 to 720 s each on 16 vCPUs (Intel Xeon).", "LAK ground state, with core levels and field gradients, in VASP (169 atoms): 678 s on 16 vCPUs (Intel Xeon).", "HSE06 ground state, with core levels and field gradients, in VASP (169 atoms): 3,582 s on 16 vCPUs (AMD EPYC)."]}